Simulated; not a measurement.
{"formula": "NiSeCl", "space_group": "Pmmn", "property": "magnetocrystalline anisotropy and orbital moments", "method": {"name": "r²SCAN with spin–orbit coupling, by second variation with a local stand-in for r²SCAN's exchange–correlation kernel in the spins' response", "program": "dft", "known_error": "On 20 ferromagnetic metals in our tests, given their measured structures and orders, it had the measured easy direction for 15 and the anisotropy constant within a factor of two for 10, but another order can reverse its sign."}, "notes": ["These values belong to the calculated collinear order, which may well not be the real one, and another order would have others.", "The finest k-mesh has 1,440 points, with 131 empty bands and a smearing of 0.1 eV.", "The remaining notes are on the crystal's structure and ground state.", "Without a U, r²SCAN+rVV10 can turn an insulating oxide or halide with moments into a metal.", "r²SCAN+rVV10 can give a metal moments that are too large, or that the real one lacks, and can choose the wrong order."], "structure": {"origin_choice": 2, "cell": {"a": 3.309, "b": 5.08, "c": 6.843}, "sites": [["Ni", "2a", 0.25, 0.25, 0.1359], ["Se", "2b", 0.25, 0.75, 0.104], ["Cl", "2b", 0.25, 0.75, 0.6385]], "relaxed_in": "r²SCAN+rVV10", "starting_structure": "a calculated one, made by putting other elements into a structure from the Materials Project or the Crystallography Open Database and relaxing it with the learned potential PET-OMat"}, "values": {"anisotropy_constant_MJ_per_m3": null}, "ground_state": {"method": "r²SCAN+rVV10", "program": "dft", "energy_above_hull_meV_per_atom": 117, "magnetic_order": "antiferromagnetic"}, "notes_on_the_results": {"notes": ["None of the figures below is given as a value, since it is an oxide or a halide that comes out as a metal, which is often false and then spoils the anisotropy.", "Spin–orbit coupling is added to the collinear state by second variation. In r²SCAN the spin moments within atomic spheres are Ni ±0.53 μB.", "The easiest direction comes out as c. Spins along [1 −0.03 0] cost 0.0268 meV per magnetic atom more, and along [0.06 1 0], the hardest, 0.1736. The barrier between the first two is K = 0.075 MJ/m³, to within about 0.023 from the k-points and their smearing. The order has less symmetry than the crystal, and these directions are for one of its domains.", "Orbital moments within atomic spheres, in second variation, with the spins along c and then along [1 −0.03 0], and positive where parallel to the atom's spin: Ni 0.036 and 0.036 μB.", "In the calculated order, spins are opposed in all of the Ni–Ni pairs at 3.31 Å and in half at 3.56 Å. The real crystal's pattern can be another."]}, "run_times": {"this_property": ["r²SCAN single point with force-theorem magnetic anisotropy, 2 runs (12 atoms, 180 k-points, spin-polarised): 2.6 min (1,440-point k-mesh for the non-self-consistent bands) and 3.1 min on 16 vCPUs.", "pymatgen, Ewald sums of magnetic dipoles: 1 s on 4 vCPUs (Intel Xeon).", "Together these used 92 vCPU-minutes."]}}